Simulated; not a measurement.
{"formula": "CaSc2O4", "space_group": "Fd-3m", "property": "Seebeck coefficient against doping and temperature", "of": {"carriers": "electrons"}, "method": {"name": "Boltzmann equation at a constant relaxation time, on r²SCAN's bands with spin–orbit coupling", "program": "The DFT code and BoltzTraP2 26.3.1", "known_error": "In our only tests with gaps over 1 eV in r²SCAN, on three oxides and TiCoSb, whose gaps reach 2.2 eV, it fell short of all 14 measured coefficients, typically by a third."}, "notes": ["BoltzTraP2 interpolated the bands from 71 k-points that symmetry leaves distinct, and misses further points near the edges by about 3 meV.", "Each mass is that of one parabolic band with as many electrons and the same conductivity or Seebeck coefficient.", "While one sign of carrier conducts, the coefficient depends on how the relaxation time changes with energy, and not on its length. The second set of values has scattering in proportion to the density of states, which in doped crystals missed measurements by more, nearly always falling short, and sometimes had the wrong sign.", "The highest power factor is sought among the dopings of 10¹⁷ to 10²¹ per cm³ that give the coefficient the carriers' own sign, and leave the Fermi level within 0.5 eV of the gap.", "Doping only moves the Fermi level in the static crystal's bands, which is crude at 10²¹ per cm³. Phonon drag and polarons are left out, and whether the crystal can be so doped or so heated isn't calculated.", "The remaining notes are on the crystal's structure and ground state.", "The gap in r²SCAN is typically 20 to 30% too narrow, by our tests."], "structure": {"origin_choice": 2, "cell": {"a": 9.068}, "sites": [["Ca", "8a", 0.125, 0.125, 0.125], ["Sc", "16d", 0.5, 0.5, 0.5], ["O", "32e", 0.2662, 0.2662, 0.2662]], "relaxed_in": "r²SCAN", "starting_structure": "a calculated one from the Open Quantum Materials Database"}, "values": {"net_doping_per_cm3": [1e+18, 1e+19, 1e+20, 1e+21], "seebeck_coefficient_microvolt_per_K": {"300 K": [-540, -343, -158, -45], "600 K": [-632, -434, -242, -87], "900 K": [-687, -489, -294, -122]}, "seebeck_coefficient_with_scattering_by_density_of_states_microvolt_per_K": {"300 K": [-492, -296, -117, -26], "600 K": [-580, -382, -192, -52], "900 K": [-632, -434, -240, -77]}, "conductivity_over_relaxation_time_1e18_per_ohm_m_s": {"300 K": [0.031, 0.31, 3.0, 27], "600 K": [0.029, 0.29, 2.9, 26], "900 K": [0.028, 0.28, 2.7, 25]}, "fermi_level_above_the_conduction_band_bottom_eV": {"300 K": [-0.1, -0.04, 0.04, 0.23], "600 K": [-0.25, -0.13, 0.0, 0.22], "900 K": [-0.43, -0.25, -0.06, 0.2]}, "conductivity_mass_in_electron_masses": {"300 K": [0.91, 0.91, 0.93, 1.0], "600 K": [0.96, 0.97, 0.98, 1.1], "900 K": [1.0, 1.0, 1.0, 1.1]}, "seebeck_mass_in_electron_masses": {"300 K": [1.4, 1.4, 1.4, 1.5], "600 K": [1.5, 1.5, 1.5, 1.5], "900 K": [1.5, 1.5, 1.5, 1.5]}, "highest_power_factor_over_relaxation_time_1e10_W_per_m_K2_s": {"300 K": 7.6, "600 K": 22, "900 K": 38}, "doping_at_that_power_factor_per_cm3": {"300 K": 1e+20, "600 K": 5e+20, "900 K": 7e+20}, "seebeck_coefficient_at_that_power_factor_microvolt_per_K": {"300 K": -137, "600 K": -131, "900 K": -142}, "gap_of_these_bands_eV": 4.31}, "ground_state": {"method": "r²SCAN", "program": "dft", "energy_above_hull_meV_per_atom": 25, "magnetic_order": "none"}, "notes_on_the_results": {"notes": ["The bands have a gap of 4.31 eV, against a gap of 4.31 eV without spin–orbit coupling.", "Within 0.3 eV of their bottom, the conduction bands have minima at Γ (one valley, shared by 2 bands).", "The remaining notes are on the crystal's structure and ground state.", "The crystal lies 25 meV per atom above another structure of this formula, a measured one (COD 1528585) in space group Pnma."]}, "run_times": {"this_property": ["r²SCAN+SOC single point with band energies, 3 runs (14 atoms, 4×4×4 k-mesh): from 8 s (bands at 16 k-points) to 22 s (bands at 79 k-points) on 16 vCPUs (AMD EPYC), summing to 39 s.", "BoltzTraP2, band interpolation and Boltzmann transport (14 atoms, 14 bands, 71 irreducible k-points): 8 s on 4 vCPUs (AMD EPYC).", "BoltzTraP2, band interpolation and search for valleys (14 atoms, 14 bands, 71 irreducible k-points): 3 s on 4 vCPUs (AMD EPYC).", "Together these used 11 vCPU-minutes."]}}